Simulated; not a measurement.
{"formula": "Th3B2C3", "space_group": "P2/m", "property": "relaxed structure and formation energy", "method": {"name": "r²SCAN", "program": "our DFT code", "known_error": "On alloys and other crystals with few anions or none in our tests, it missed measured formation enthalpies by 0.05 eV per atom and volumes by 1.5% on average. Its competing phases and elements may have used one too. Put on one zero, their energies agreed within 0.13 meV per atom in nine of ten, but about one magnetic run in fifty ended in another state."}, "notes": ["A learned potential took the relaxation's first steps, and DFT finished it. No distortion of lower symmetry was looked for, except any that an order of spins or orbitals brings, so the crystal may be unstable against one.", "The values with spin–orbit coupling rest on a further run, with no atom moved. All the others leave it out. In our tests on ThN and ThTe, the coupling raised the formation energy by 0.01 eV per atom in our DFT code, but by 0.06 and 0.03 in VASP.", "The hull is built from a list of measured and predicted phases of these elements, in the same method. Most of those were relaxed by a learned potential and then loosely by DFT, which in a few left the potential's cell as it was.", "In our tests the cohesive energies of Th to Cm missed by up to 1 eV per atom.", "The states at the Fermi level are averaged over about 0.1 eV.", "A label such as Th1 counts that element's sites, in the structure's order.", "The formation energy is relative to fcc Th, α-rhombohedral B and graphite.", "Our list of phases has no other structure of this formula, so none was compared.", "Thorium has no stable isotope, so this crystal is radioactive."], "structure": {"cell": {"a": 3.745, "b": 3.795, "c": 9.248, "beta": 99.74}, "sites": [["Th", "1a", 0, 0, 0], ["Th", "2n", 0.3804, 0.5, 0.6983], ["B", "2m", 0.1375, 0, 0.4396], ["C", "1e", 0.5, 0.5, 0], ["C", "2m", 0.1146, 0, 0.2757]], "relaxed_in": "r²SCAN", "before_relaxation": {"source": "a calculated one from the Materials Project", "space_group": "P2/m", "cell": {"a": 3.74, "b": 3.792, "c": 9.251, "beta": 99.74}, "sites": [["Th", "1a", 0, 0, 0], ["Th", "2n", 0.3793, 0.5, 0.6978], ["B", "2m", 0.139, 0, 0.4399], ["C", "1e", 0.5, 0.5, 0], ["C", "2m", 0.1146, 0, 0.2757]]}}, "values": {"formation_energy_eV_per_atom": -0.537, "energy_above_hull_meV_per_atom": 4, "cohesive_energy_eV_per_atom": 7.17, "band_gap_eV": 0.0, "states_at_fermi_level_per_eV_per_atom": 0.3, "unenhanced_sommerfeld_coefficient_mJ_per_K2_per_mol_of_atoms": 0.7, "density_g_per_cm3": 9.66, "volume_Å3_per_atom": 16.19, "magnetic_order": "none", "formation_energy_with_spin_orbit_eV_per_atom": -0.543, "band_gap_with_spin_orbit_eV": 0.0, "states_at_fermi_level_with_spin_orbit_per_eV_per_atom": 0.27, "dimensions_of_bonding": 3, "is_polar": false, "nearest_neighbours_Å": {"B–C": 1.5, "Th–C": 2.51}, "neighbours": {"Th1": "6 C (2 at 2.51 and 4 at 2.67 Å) and 12 Th at 3.74 to 3.84 Å [ThC₆ octahedron]", "Th2": "5 C (2 at 2.66, 2 at 2.69 and 1 at 2.75 Å), 6 B (2 at 2.85, 2 at 3.04 and 2 at 3.07 Å) and 9 Th at 3.74 to 3.92 Å", "B": "1 C at 1.50 Å, 1 B at 1.64 Å (C–B–B 139°) and 6 Th (2 at 2.85, 2 at 3.04 and 2 at 3.07 Å)", "C1": "6 Th (4 at 2.67 and 2 at 2.75 Å)", "C2": "1 B at 1.50 Å and 5 Th (1 at 2.51, 2 at 2.66 and 2 at 2.69 Å)"}, "lowest_mixture_of_other_formulas": [{"formula": "ThBC", "space_group": "P4_122", "share_of_atoms": 0.682, "formation_energy_eV_per_atom": -0.58, "structure_is_from": "the Materials Project"}, {"formula": "Th10C9", "space_group": "C2/c", "share_of_atoms": 0.216, "formation_energy_eV_per_atom": -0.415, "structure_is_by_analogy": true}, {"formula": "Th3B2C4", "space_group": "Immm", "share_of_atoms": 0.102, "formation_energy_eV_per_atom": -0.538, "structure_is_by_analogy": true}], "energy_above_that_mixture_meV_per_atom": 4}, "measured": ["Measured: density 9.94 g/cm³ (from unit cell)."], "notes_on_the_results": {"notes": ["The relaxed crystal is itself among the listed phases, one from the Materials Project, and the Materials Project or the COD lists a sample in its space group.", "No lower state came from starting with parallel or opposed spins.", "Its electrons could fill whole bands, but these overlap the next by at least 1.25 eV."]}, "run_times": {"relaxation_and_ground_state": ["Our DFT code, r²SCAN single point, 8 runs (8 atoms): from 10 s (288 k-points, light settings) to 17 s (252 k-points, spin-polarised, light settings) on 4 vCPUs (AMD EPYC), summing to 1.7 min.", "Our DFT code, r²SCAN single point, 6 runs: from 11 s (8 atoms, 704 k-points) to 14 s (16 atoms, 144 k-points, spin-polarised, light settings) on 16 vCPUs (AMD EPYC), summing to 77 s.", "Our DFT code, r²SCAN relaxation (8 atoms, 300 k-points, 7 steps): 10 s on 16 vCPUs (AMD EPYC).", "Our DFT code, r²SCAN single point with band energies (8 atoms, 336 k-points, bands at 491 k-points): 10 s on 16 vCPUs (AMD EPYC).", "Our DFT code, r²SCAN single point with density of states (8 atoms, 140 k-points, 1,120-point k-mesh for the density of states): 8 s on 16 vCPUs (AMD EPYC).", "Our DFT code, r²SCAN+SOC single point with density of states (8 atoms, 140 k-points, 1,120-point k-mesh for the density of states): 28 s on 16 vCPUs (AMD EPYC).", "Together these used 42 vCPU-minutes."]}}